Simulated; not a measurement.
{"property": "adsorption energy", "adsorbate": "Hacac", "adsorbate_name": "acetylacetone (enol)", "adsorbate_formula": "C5H8O2", "surface": "TiN(111), with a full layer of NH in the places of the next N", "series": ["Adsorption of the β-diketones on TiN(111), with a full layer of NH in the places of the next N, changing the end groups", "Adsorption of Hacac on NHx-ended nitrides, changing the nitride", "Adsorption of Hacac on TiN(111), changing how the surface is ended"], "definition": "The energy of the slab with one adsorbate, less those of the relaxed clean slab and the free adsorbate, so that a negative one means binding. It has no zero-point, thermal or spin–orbit term.", "method": "Plane-wave PAW DFT, with a dipole correction and Gaussian smearing of 0.2 eV, extrapolated to none. r²SCAN+rVV10 relaxed the slabs at a cutoff of 570 eV with a shifted 2×2 mesh, and their energies are single points with a shifted 3×3 mesh. rev-vdW-DF2 and vdW-DF2 each relaxed the lowest structure and its references again, with no search of its own (so a looser form may be lower in it) and with the slab scaled to its own lattice, at 510 eV (570 for vdW-DF2). The free adsorbate is in a box, at Γ with 0.01 eV of smearing, relaxed from a conformer that the learned potential OrbMol chose. The DFT code's cutoffs are the middle of a smooth edge, and its single points have its search for lower electronic states. The slab's runs have no spin.", "slab": "The slab was cut from the bulk crystal, with 7 atomic layers, of which 4 are Ti. The lowest 3 are held at the bulk's places. A held layer of O covers its back. Its cell has 48 Ti, 48 N, 12 H and 12 O, and one adsorbate on one side, which is 1.08 per nm².", "search": "The learned potential PET-MAD with D3 and another learned potential proposed poses from 240 starts and 48 further moves. DFT took a few steps in 10 trials, and went on to relax 4. The search was for the whole molecule, and didn't look for its reactions, whose products may lie much lower. Starts were put in contact, so a barrier may lie between the gas and a structure here.", "known_errors": "This sort of face wasn't checked against measurements. On others r²SCAN+rVV10 mostly bound small adsorbates too strongly, with mean errors of 23% for atoms, radicals and CO on bare metals, 31% for other molecules there and 41% on bare conducting compounds. Against the RPA on its own structures, on Cu, Ru, Mo and TiN, r²SCAN+rVV10 bound molecules more strongly by 0.42 eV on average (44%, in 38 cases), and atoms and radicals by 0.45 eV (12%, in 17). rev-vdW-DF2 did so by 21% and 13%. In 70 random cases, two searches that were at least as thorough as this one differed by over 0.05 eV in five (by up to 1.2 eV, or about 50%), and in a sixth only one of them found a minimum with the molecule whole. So a lower structure is missed in a few per cent or more. In 25 cases, 1.3 to 2 times the area moved the energy by 0.02 eV on average (1%), and 0.19 at most. On ten metallic faces two more held layers moved CO's and O's energies by 0.06 eV on average (2%), and by 0.13 at most.", "notes": ["The full, ordered layer is an idealised ending."], "adsorption_energy_eV": {"r²SCAN+rVV10": -0.63, "rev-vdW-DF2": -0.53, "vdW-DF2": -0.54}, "agreement": "The 3 functionals agree on the sign. They span 0.10 eV, or 16% of r²SCAN+rVV10's value.", "log10_of_the_desorption_rate_per_s": {"about": "Only an estimate, which takes the binding energy for the barrier. Its prefactor of 1e16 per second is assumed, and could be off by two or three powers of ten. Each 0.1 eV of error in the energy is about another, and r²SCAN+rVV10 mostly binds too strongly, so the true rate is probably higher, and may lie outside the range. A reaction may come first.", "150 °C": {"r²SCAN+rVV10": 8, "range_over_the_functionals": [8, 10]}, "300 °C": {"r²SCAN+rVV10": 10, "range_over_the_functionals": [10, 11]}}, "in_r²SCAN+rVV10": {"geometry": {"about": "A bond here is a distance within 0.4 Å of the sum of two covalent radii, or 0.3 Å with H.", "binding": "No atom of it is within bonding distance of the surface, and it has no ordinary hydrogen bond.", "pair_that_comes_nearest_to_a_bond_ang": {"adsorbate O to surface H": 2.39}, "height_of_its_lowest_O_over_the_outermost_N_ang": 3.11, "largest_move_in_the_slab_but_for_H_ang": {"Ti": 0.03}, "shortest_distance_to_its_periodic_images_ang": 4.8}, "parts_of_the_energy_eV": {"straining_the_slab": 0.05, "straining_the_adsorbate": 0.01, "between_its_periodic_images_without_the_slab": -0.02, "joining_the_two_in_those_shapes": -0.67}, "rVV10's_term_within_the_whole_eV": -0.43, "bader_charges_e": {"net_on_the_adsorbate's_atoms": -0.03}, "dipole_of_the_free_adsorbate_debye": 3.12, "work_function_clean_and_covered_eV": [2.49, 2.55], "other_relaxed_structures": [{"binding": "No atom of it is within bonding distance of the surface, and it has no ordinary hydrogen bond.", "energy_from_the_same_zero_eV": -0.6}], "structure": {"about": "In Å, from the slab's nearest atom, with z along the outward normal.", "cell_ang": [[10.347, 0.0, 0.0], [-5.174, 8.961, 0.0], [0.0, 0.0, 31.0]], "adsorbate": ["C -1.25 -1.39 2.22", "C -2.06 -0.13 2.20", "O -1.45 0.97 2.10", "C -3.48 -0.19 2.27", "C -4.22 0.97 2.22", "C -5.70 1.03 2.23", "O -3.63 2.15 2.13", "H -0.39 -1.27 2.87", "H -0.87 -1.58 1.21", "H -1.83 -2.26 2.53", "H -3.99 -1.14 2.35", "H -6.05 1.40 1.26", "H -6.14 0.04 2.39", "H -6.05 1.72 2.99", "H -2.62 1.92 2.12"], "nearest_atoms_of_the_slab": ["H 0.00 0.00 0.00", "H -2.69 -1.63 -0.01", "H -2.50 1.37 -0.01", "H -5.05 2.91 0.00", "H -7.86 1.34 0.00", "H 0.05 -3.21 0.00", "H -5.10 -0.23 -0.01", "N 0.01 -0.13 -1.01", "N -2.58 -1.63 -1.02", "N -5.15 2.85 -1.01", "N -7.75 1.35 -1.01", "N 0.01 -3.13 -1.01", "N -5.16 -0.15 -1.02", "H -0.03 2.79 0.00", "H -2.59 4.30 0.00", "N -2.58 1.35 -1.02", "H -5.17 -3.15 0.00", "H -7.76 -1.65 0.02", "H -2.59 -4.63 0.02", "Ti -1.71 -0.14 -2.08", "Ti 0.87 -1.62 -2.06", "Ti -6.88 2.85 -2.06", "Ti -1.71 -3.12 -2.07", "Ti -6.89 -0.13 -2.07", "Ti -4.29 1.35 -2.07"]}}, "as_the_other_functionals_relaxed_it": {"rev-vdW-DF2": {"lattice_longer_by_percent": 0.1, "distance_from_its_O_to_H_ang": 2.42}, "vdW-DF2": {"lattice_longer_by_percent": 2.5, "distance_from_its_O_to_H_ang": 2.4}}, "orbital_levels_from_the_vacuum_eV": {"about": "An empty level within 1.2 eV of the vacuum is left out.", "r²SCAN+rVV10": {"free_adsorbate": {"highest_filled": -6.14, "lowest_empty": -2.11}}}, "runs_below": "They are those on the slab with its adsorbate, and any that ran out of memory. The references' had like inputs, and are left out with their warnings. The first steps were stopped after six on purpose, which the DFT code can call a failure.", "run_times": ["relaxations with a learned potential, and not DFT (135 atoms): 52 s on one shared H100.", "search for poses with the learned potential PET-MAD-S 1.6.0 and D3 (135 atoms): 1,796 s on 16 vCPUs (AMD EPYC).", "r²SCAN+rVV10 first steps from several poses in the DFT code, 3 runs (135 atoms): 591 to 1,046 s each on 8 vCPUs (AMD EPYC).", "r²SCAN+rVV10 relaxation, 4 runs (135 atoms): 348 to 1,245 s each on 8 vCPUs (AMD EPYC).", "run in the DFT code that needed more memory, 2 runs: 398 to 968 s each on 8 vCPUs (AMD EPYC).", "r²SCAN+rVV10 single point (135 atoms): 465 s on 16 vCPUs (AMD EPYC).", "r²SCAN+rVV10 single point, 2 runs (135 atoms): 573 to 627 s each on 8 vCPUs (AMD EPYC).", "rev-vdW-DF2 relaxation (135 atoms): 548 s on 8 vCPUs (AMD EPYC).", "rev-vdW-DF2 single point (135 atoms): 128 s on 8 vCPUs (AMD EPYC).", "vdW-DF2 relaxation (135 atoms): 486 s on 8 vCPUs (AMD EPYC).", "vdW-DF2 single point (135 atoms): 123 s on 16 vCPUs (AMD EPYC)."]}